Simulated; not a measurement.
{"material": "amorphous Ge₂₂Si₁₄Se₅₂Te₁₂", "nominal_atomic_percent": {"Ge": 22.0, "Se": 52.0, "Si": 14.0, "Te": 12.0}, "how_its_cells_were_made": "A learned potential (a NEP) cooled 6 melts of about 100 atoms (starting temperature 1200 K) at 0.7 K/ps, under 0.3 GPa, and another, PET-MAD, annealed them. VASP, in r²SCAN+rVV10 without spin, then relaxed each glass's atoms and volume at 0 K. The melts were cooled under a load, which was chosen to bring six trial glasses near their measured densities. So fast a quench leaves more disorder than a real glass has, and the composition may really crystallise or unmix.", "cell": "Number 3 of 6. One cell's values scatter about the glass's.", "atoms_in_the_cell": {"Ge": 22, "Se": 52, "Si": 14, "Te": 12}, "structure": {"method": "A learned potential's quench, last relaxed in r²SCAN+rVV10 by our DFT code.", "cubic_cell_side_angstrom": 14.431, "positions_angstrom": {"Ge": [[8.98, 13.74, 2.02], [8.56, 2.26, 5.7], [5.87, 12.28, 11.37], [7.45, 7.79, 4.08], [10.15, 9.64, 12.99], [3.91, 3.98, 8.21], [10.41, 5.47, 4.68], [4.78, 7.86, 1.67], [13.04, 2.94, 6.86], [12.51, 4.55, 13.59], [13.57, 11.75, 5.93], [0.84, 13.91, 10.27], [9.05, 11.95, 13.2], [11.65, 7.66, 11.01], [2.93, 8.17, 11.0], [10.74, 3.08, 7.99], [6.28, 8.01, 6.9], [14.16, 14.34, 3.15], [11.21, 9.95, 8.07], [14.37, 0.56, 7.3], [13.66, 8.41, 13.8], [14.35, 3.96, 2.93]], "Se": [[3.79, 9.92, 2.34], [5.87, 1.74, 11.08], [10.56, 1.58, 4.61], [3.7, 1.66, 7.74], [7.68, 13.56, 4.0], [12.37, 9.84, 11.93], [1.68, 9.16, 13.16], [9.53, 7.52, 12.12], [2.86, 10.47, 10.02], [6.48, 2.62, 4.59], [13.43, 6.48, 12.09], [11.21, 12.92, 13.61], [8.11, 8.07, 8.41], [7.17, 7.85, 1.74], [6.44, 6.12, 5.45], [13.9, 11.54, 1.11], [3.31, 4.54, 10.45], [12.45, 10.14, 4.54], [3.69, 3.48, 13.86], [6.25, 4.4, 8.5], [12.79, 2.22, 1.85], [14.18, 3.93, 8.79], [0.5, 8.39, 2.56], [1.75, 0.09, 1.57], [9.14, 4.52, 6.56], [12.61, 13.87, 5.95], [0.97, 1.35, 4.83], [3.5, 3.08, 3.21], [4.2, 14.02, 4.5], [2.4, 0.97, 11.24], [1.54, 13.12, 8.14], [4.92, 13.13, 9.33], [9.83, 7.77, 4.57], [4.56, 7.79, 8.47], [14.01, 2.94, 12.41], [6.35, 4.54, 1.44], [10.83, 3.56, 10.38], [1.09, 11.87, 4.45], [0.35, 12.4, 12.04], [10.99, 12.89, 2.91], [4.51, 7.26, 13.82], [6.47, 10.02, 10.95], [7.77, 12.11, 0.79], [10.01, 10.79, 9.97], [9.2, 1.47, 1.05], [2.8, 5.1, 6.43], [3.58, 6.49, 3.19], [5.64, 0.77, 1.28], [7.99, 13.41, 11.65], [6.77, 5.09, 12.13], [2.0, 8.8, 5.85], [9.85, 4.64, 2.53]], "Si": [[14.23, 10.47, 3.15], [10.63, 2.49, 2.54], [11.61, 11.69, 1.08], [2.23, 11.11, 12.05], [4.19, 0.83, 9.83], [7.93, 10.19, 9.22], [13.02, 2.83, 10.41], [5.52, 3.96, 10.62], [2.54, 8.45, 3.63], [2.68, 0.93, 3.41], [6.0, 0.6, 3.55], [5.31, 5.11, 13.92], [4.79, 2.88, 1.34], [2.66, 7.2, 7.39]], "Te": [[13.66, 10.87, 8.35], [12.93, 5.24, 5.23], [0.12, 5.39, 0.71], [8.95, 1.15, 7.99], [7.56, 12.07, 7.58], [11.59, 7.3, 8.44], [4.19, 12.19, 13.36], [9.74, 11.05, 6.16], [1.03, 7.26, 9.25], [6.22, 9.81, 5.07], [12.79, 0.32, 9.86], [10.65, 9.36, 1.11]]}}, "density": {"method": "The volume that VASP's r²SCAN+rVV10 gave after the learned potential's quench.", "known_error": "It was about 4% under the measured density in 32 chalcogenide glasses and films.", "g_per_cm3": 4.21}, "thermal_conductivity": {"method": "Calculated by the harmonic theory of Allen and Feldman, in r²SCAN+rVV10 without spin, by our plane-wave PAW DFT code. That relaxed the cell's atoms again at its volume, to 0.003 eV/Å, and found its force constants by perturbation theory, at 300 eV and Γ. They were interpolated to 4×4×4 wavevectors, with the long-ranged forces of the Born charges. A mode's diffusivity sums its couplings to the others by the heat flux, and we gave that sum's delta function a Gaussian's standard deviation of 0.43 meV, which is four spacings of the lower half of the modes. The modes have Bose–Einstein statistics, and the structure is frozen at every temperature. Anharmonicity, the long free paths of sound waves, any electrons' heat and a film's interfaces are left out.", "known_error": "It usually reads low, and it failed its check on changes. For about 35 chalcogenide glasses and films at room temperature, it gave a median of about 0.75 of the measured value, and 0.6 to 1.15 for eight in ten. Most bulk selenides read about 0.7, as did Ge₂Sb₂Te₅, the best-measured film, while one laboratory's films and two Te-rich glasses mostly read high. It followed the changes among bulk Ge–Ga–Se glasses, but among like tellurides it did worse than assuming none. Other temperatures are unchecked, and many such glasses soften or crystallise below 600 K.", "at_300_k_w_per_m_k": 0.145, "along_x_y_and_z_at_300_k_w_per_m_k": [0.157, 0.142, 0.137], "by_temperature_w_per_m_k": {"100 K": 0.129, "150 K": 0.138, "200 K": 0.142, "250 K": 0.144, "300 K": 0.145, "400 K": 0.146, "500 K": 0.147, "600 K": 0.147}}, "dielectric_response": {"method": "Perturbation theory in r²SCAN+rVV10 by our DFT code, on one shifted k-point, with the ions' part from the harmonic modes at Γ. One soft mode can dominate that part in a cell.", "known_error": "These weren't checked against measurements, and defect levels in a quenched cell's gap can inflate them. In 99 chalcogenide cells the electronic constant was a median 6% above that of a method in VASP, and the static one 9%. In this cell, the program warned that the k-points may be too few for this response.", "electronic_dielectric_constant": 7.63, "static_dielectric_constant": 11.7, "mean_born_charges_e": {"Ge": 2.19, "Se": -1.37, "Si": 2.43, "Te": -0.9}}, "run_times": ["r²SCAN+rVV10 relaxation, perturbation theory with a field and Allen–Feldman sums in our DFT code (100 atoms): 936 s on 16 vCPUs (AMD EPYC)."]}